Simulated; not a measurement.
{"formula": "Sc3InS6", "space_group": "R3", "property": "point defect", "of": {"defect": "interstitial Sc"}, "method": {"name": "r²SCAN supercell at one k-point, searched from several starting structures in PBEsol, corrected for its size, and set against HSE06's band edges", "program": "VASP 6.6.1, with our DFT code for the band edges and the permittivity, and pydefect 0.10.1 for the correction"}, "notes": ["Charges from +3 to +1 were calculated, in a supercell of 50 atoms whose images lie 9.5 Å apart. There, at one mean-value k-point, away from Γ, VASP relaxed eight defect structures with PBEsol, and then, with r²SCAN, the best at each charge that the defect held. A relaxation stops, often at its first step in the second functional, once it is predicted to gain under 4 meV more in the first or 8 meV in the second, and that gain is counted. One that runs out of steps may have up to 50 meV left. The size correction (after Kumagai and Oba) uses a static permittivity of 20 to 23 by axis.", "Where Sc has a partly filled d or f shell, its levels are less sure, since r²SCAN misplaces such a shell.", "The remaining notes are on the crystal's structure and ground state.", "The gap in r²SCAN is typically 20 to 30% too narrow, by our tests."], "caution": "Some of these results are doubtful; see the notes after them.", "values": {"host_band_gap_eV": 2.4, "stable_charges": [3, 2, 1, 0], "further_charges_may_be_stable": true, "transition_levels": [{"charges": "+3/+2", "above_valence_band_eV": 1.57, "below_conduction_band_eV": 0.83}, {"charges": "+2/+1", "above_valence_band_eV": 1.69, "below_conduction_band_eV": 0.71}, {"charges": "+1/0", "above_valence_band_eV": null, "below_conduction_band_eV": null}], "formation_energy_with_fermi_level_at_valence_band_top_eV": {"+3": -3.7, "+2": -2.13, "+1": -0.44, "0": null}, "formation_energy_with_fermi_level_in_mid_gap_eV": -0.09, "growth_for_these_energies": {"favours_the_defect": "most", "chemical_potentials_from_elements_at_0_K_eV": {"Sc": -3.95}, "in_equilibrium_with": ["the phases into which the crystal would decompose, in its place", "solid In₂S₃ from the Materials Project", "solid Sc₂S₃ from the Materials Project", "solid InS from the Materials Project"]}, "opposite_growth": {"chemical_potentials_from_elements_at_0_K_eV": {"Sc": -5.49}, "in_equilibrium_with": ["the phases into which the crystal would decompose, in its place", "elemental S", "solid Sc₂S₃ from the Materials Project"], "adds_to_formation_energy_eV": 1.54}, "unpaired_electrons": {"+3": 0, "+2": 1, "+1": 0}, "capture_of_a_carrier": {"charge_before": 2, "captures": "hole", "zero_phonon_line_eV": 1.57, "relaxation_energy_eV": 0.4, "mean_phonon_energy_meV": null, "huang_rhys_factor": null, "classical_barrier_to_nonradiative_capture_eV": null, "emission_peak_if_radiative_eV": 1.17, "emission_width_at_300_K_eV": 0.36}}, "structure": {"cell": {"a": 6.495, "c": 17.626}, "sites": [["Sc", "3a", 0, 0, 0], ["Sc", "3a", 0, 0, 0.1958], ["Sc", "3a", 0, 0, 0.5049], ["In", "3a", 0, 0, 0.7017], ["S", "9b", 0.0015, 0.69, 0.5972], ["S", "9b", 0.0107, 0.3102, 0.0975]], "relaxed_in": "r²SCAN", "starting_structure": "a calculated one from the Alexandria database"}, "ground_state": {"method": "r²SCAN", "program": "our DFT code", "energy_above_hull_meV_per_atom": 45, "magnetic_order": "none"}, "notes_on_the_results": {"notes": ["Aligned by the mean electrostatic potential, HSE06's valence-band top lies 0.33 eV below r²SCAN's, and its conduction-band bottom 0.28 eV above r²SCAN's, whose gap is 1.80 eV with the supercell's settings. Unless it is said below, a deep level stays put while those edges move, so its depth changes by that edge's shift.", "The level (+1/0) isn't settled: at a charge of 0, its electron might trap itself in so polar a crystal, and no distortion that would trap it was calculated. It isn't known whether the defect can turn negative.", "At a charge of +3, it has 6 S at 2.58 Å and 1 Sc at 3.07 Å. At a charge of +2, with one unpaired electron and 47% of the atoms' spin on one Sc and one In, it has 6 S at 2.63 Å, 1 In at 2.90 Å and 1 Sc at 3.10 Å. At a charge of +1, it has 6 S at 2.66 Å, 1 In at 2.78 Å and 1 Sc at 3.13 Å.", "These energies put the crystal 45 meV per atom above its competing phases of other formulas, so it is taken as level with them, which narrows the chemical potentials' range or fixes them. From its element at 0 K, whatever else that would form, it costs 3.95 eV less.", "At a charge of +2 the defect can capture a hole from the valence-band top, which frees 1.57 eV. The atoms then rearrange, by 32.6 amu^½ Å in mass-weighted distance, and give 0.40 eV to phonons, so the emission peaks at 1.17 eV. Of that relaxation, 0.13 eV is the correction for the cell's size, mostly for the ions' polarisation beyond it. The motion and its forces are only those within the cell. An atom moves by 1.5 Å or more, so that distance is too long if a like site lies nearer. By the forces that set off that motion, the phonons' mean energy is 31 meV, and so the Huang–Rhys factor is 13. That makes the band 0.26 eV wide at half its height in the cold, and 0.36 eV at 300 K. The two states' parabolas cross 0.86 eV up, which is the classical barrier to capture without light. Any error in HSE06's gap passes into these energies. One pair of parabolas doesn't describe so long a move, so the phonons' energy, the Huang–Rhys factor and the barrier can't be trusted. In our tests in GaN, this method's emission peaks were 0.15 to 0.9 eV too low.", "These further numbers aren't settled. With a calculated band mass of 0.79 free-electron masses, a hydrogen-like model would bind the electron at a charge of 0 by roughly 0.025 eV.", "These numbers aren't settled, and are only for information. With the Fermi level at the valence-band top, the formation energy came out at 1.94 eV or less at a charge of 0. A bound isn't a run's energy, but that of the next charge with a weakly bound carrier added.", "With the Fermi level less than 1.23 eV above the valence-band top its energy is below zero, so it would form until it had pushed the Fermi level back.", "The charge +2 is stable by only 0.06 eV, which is within this method's error, so it may not be stable at all. Each charge's spin was chosen at a k-point that splits degenerate levels, and in PBEsol unless another came close there, so a higher one may be the true one. Only its likeliest places were calculated, so a lower one may have been missed. Only the nearest neighbours are listed, so longer bonds may be left out. HSE06 often makes so wide a gap too narrow, by a few tenths of an eV or, in the widest, by over 2 eV, so levels may lie further from one edge or both than is given, and one just inside the true gap may be missed. The edges' error also passes into the formation energies of charged states, and of those with a shallow or localised carrier."], "on_the_method": {"known_error": "This sort of defect wasn't checked systematically, but donors' levels deeper than 0.1 eV were 0.4 eV from measured ones on average, and anion vacancies' 0.6 eV; formation energies were 0.5 eV off for Schottky and Frenkel pairs, nearly all in halides, and a like calculation of neutral oxygen vacancies was 0.8 eV off."}}, "run_times": {"this_property": ["Our DFT code, r²SCAN single point (10 atoms, 50 k-points): 7 s on 4 vCPUs (Intel Xeon 6975P-C).", "Our DFT code, HSE06 single point with band energies (10 atoms, 50 k-points, bands at 2 k-points): 57 s on 16 vCPUs (AMD EPYC).", "Our DFT code, r²SCAN single point with band energies (10 atoms, 98 k-points, bands at 4 k-points): 12 s on 4 vCPUs (Intel Xeon Platinum 8259CL).", "Our DFT code, r²SCAN DFPT Γ-point phonons, permittivity and Born charges with their ground state (10 atoms, 81 k-points, further k-points of its own for the field's response): 5 s on one H100 GPU.", "pydefect, finite-size charge corrections, 13 runs: 2 to 3 s each on 4 vCPUs (AMD EPYC), summing to 30 s.", "Its runs, timed or not, include those on the perfect crystal, and any on an element, but not those behind its hull of competing phases."]}}